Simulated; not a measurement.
{"formula": "Ta2PdSe5", "space_group": "Cmcm", "property": "band gap", "method": {"name": "HSE06, without phonons or spin–orbit coupling, but for the values that name the coupling", "program": "dft", "known_error": "In our tests on nine compounds of Pd, Pt or Ir without moments, none an oxide, fluoride or chloride, HSE06 missed the measured gap by 0.3 eV on average, either way."}, "notes": ["HSE06's band edges were sought on its k-mesh, at points where the ground state's bands lie at or near their edges, and where its own levels pointed to a narrower gap. So a place that symmetry doesn't fix is usually taken from those bands, and is only rough.", "The change that spin–orbit coupling makes to the gap is from HSE06 made self-consistent with it.", "Coordinates of k are in the reciprocal axes of the conventional cell."], "caution": "Some of these results are doubtful; see the notes after them.", "values": {"band_gap_eV": 0.07, "gap_type": "indirect, but nearly direct", "valence_top_at": "Γ", "conduction_bottom_at": "near k = (0, 0, 0.3)", "least_direct_gap_eV": 0.09, "least_direct_gap_at": "Γ", "band_gap_with_spin_orbit_eV": 0.11, "least_direct_gap_with_spin_orbit_eV": 0.13}, "structure": {"cell": {"a": 3.561, "b": 13.094, "c": 15.815}, "sites": [["Pd", "4c", 0, 0.1798, 0.25], ["Ta", "8f", 0, 0.2895, 0.6103], ["Se", "4c", 0, 0.8165, 0.25], ["Se", "8f", 0, 0.0698, 0.1217], ["Se", "8f", 0, 0.3415, 0.054]], "relaxed_in": "r²SCAN+rVV10", "starting_structure": "a guess, made by putting other elements into another crystal's structure, and relaxing or resizing it with learned potentials"}, "ground_state": {"method": "r²SCAN+rVV10", "program": "dft", "energy_above_hull_meV_per_atom": 27, "band_gap_eV": 0.0, "band_gap_with_spin_orbit_eV": 0.0, "magnetic_order": "none"}, "notes_on_the_results": {"notes": ["At their nearest, the two edges' k-points lie 0.12 Å⁻¹ apart.", "In so narrow a gap the coupling may have inverted the bands, which this calculation doesn't check.", "The remaining notes are on the crystal's structure and ground state.", "The ground state's bands, in r²SCAN+rVV10, touch or overlap only slightly, and that functional can close a real gap."]}, "run_times": {"this_property": ["HSE06 single point with band energies, 14 runs (16 atoms): from 16 s (12 k-points, bands at 4 k-points) to 3.1 min (40 k-points, bands at 4 k-points) on 16 vCPUs, summing to 11 min.", "HSE06 single point, 2 runs (16 atoms): 15 s (12 k-points) and 67 s (40 k-points) on 16 vCPUs (Intel Xeon).", "HSE06+SOC single point with band energies, 4 runs (16 atoms, 40 k-points): from 9.0 min (bands at 2 k-points) to 15 min (bands at 7 k-points) on 8 vCPUs (AMD EPYC), summing to 48 min.", "Together these used 9.7 vCPU-hours."]}}